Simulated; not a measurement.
{"formula": "CdSnSbAs", "space_group": "I2_12_12_1", "property": "Bader charges", "method": {"name": "r²SCAN+rVV10, with Bader's analysis of the density", "program": "our DFT code", "known_error": "In our tests on over 100 crystals, our DFT code's and VASP's mean charges of an element differed by 0.01 e in the median, and by about 0.3 e at most, in perchlorates, where our DFT code's match a calculation with all the electrons."}, "notes": ["A Bader charge is not an oxidation state: in a salt it's usually smaller, and in an alloy it also counts how the atoms share the space.", "Our own script averages the atoms' charges, and gives any maximum of the density on a bond between two like atoms of a non-metal or metalloid to those atoms.", "Electrons between the atoms, as in an electride, count as an atom's unless the density has a maximum there.", "The values leave out spin–orbit coupling."], "caution": "The crystal's structure or ground state is in some doubt; see the notes after the results.", "values": {"mean_charges_e": {"Cd": 0.45, "Sn": 0.6, "Sb": -0.37, "As": -0.68}, "mean_basin_volumes_Å3": {"Cd": 24.9, "Sn": 27.9, "Sb": 38.8, "As": 32.6}}, "structure": {"cell": {"a": 6.282, "b": 6.355, "c": 12.459}, "sites": [["Cd", "4c", 0, 0.25, 0.1119], ["Sn", "4c", 0, 0.25, 0.619], ["Sb", "4a", 0.758, 0, 0.25], ["As", "4b", 0.25, 0.9909, 0]], "relaxed_in": "r²SCAN+rVV10", "starting_structure": "a calculated one from the Open Quantum Materials Database"}, "ground_state": {"method": "r²SCAN+rVV10", "program": "our DFT code", "energy_above_hull_meV_per_atom": 21, "magnetic_order": "none"}, "notes_on_the_results": {"notes": ["The remaining notes are on the crystal's structure and ground state.", "The ground state's bands, in r²SCAN+rVV10, touch or overlap only slightly, and that functional can close a real gap."]}, "run_times": {"this_property": ["Our DFT code, r²SCAN+rVV10 single point with Bader charges (8 atoms, 360 k-points): 22 s on 16 vCPUs (AMD EPYC)."]}}